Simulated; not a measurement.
{"formula": "KCuTiSe2S", "space_group": "P2_1/m", "property": "relaxed structure and formation energy", "method": {"name": "r²SCAN", "program": "dft", "known_error": "On compounds other than oxides and halides in our tests, it missed measured formation enthalpies by 0.06 eV per atom and volumes by 1.6% on average. Its competing phases and elements may have used any of our builds. Put on one zero, their energies agreed within 0.13 meV per atom in nine of ten, but about one magnetic run in fifty ended in another state."}, "notes": ["A learned potential took the relaxation's first steps, and DFT finished it. No distortion of lower symmetry was looked for, except any that an order of spins or orbitals brings, so the crystal may be unstable against one.", "The hull is built from a list of measured and predicted phases of these elements, in the same method. Most of those were relaxed by a learned potential and then loosely by DFT, which in a few left the potential's cell as it was.", "In our tests the cohesive energies of 22 transition metals missed by 0.4 eV per atom on average, and a compound carries its elements' errors in proportion.", "A label such as Se1 counts that element's sites, in the structure's order.", "Our list of phases has no other structure of this formula, so none was compared.", "r²SCAN puts Cu's and Ag's filled d levels too high, so such a compound's gap is typically 0.6 to 1.1 eV too narrow, and can close."], "caution": "Some of these results are doubtful; see the notes after them.", "structure": {"cell": {"a": 8.239, "b": 3.718, "c": 9.433, "beta": 112.86}, "sites": [["K", "2e", 0.2471, 0.25, 0.2358], ["Cu", "2e", 0.4195, 0.25, 0.8976], ["Ti", "2e", 0.8181, 0.25, 0.344], ["Se", "2e", 0.392, 0.25, 0.6373], ["Se", "2e", 0.7455, 0.25, 0.0587], ["S", "2e", 0.9713, 0.25, 0.6301]], "relaxed_in": "r²SCAN", "before_relaxation": {"source": "a calculated one from the Open Quantum Materials Database", "space_group": "P2_1/m", "cell": {"a": 8.208, "b": 3.713, "c": 9.566, "beta": 113.24}, "sites": [["K", "2e", 0.2421, 0.25, 0.2298], ["Cu", "2e", 0.4194, 0.25, 0.8954], ["Ti", "2e", 0.8193, 0.25, 0.3458], ["Se", "2e", 0.3942, 0.25, 0.6375], ["Se", "2e", 0.7505, 0.25, 0.0621], ["S", "2e", 0.9688, 0.25, 0.6276]]}}, "values": {"formation_energy_eV_per_atom": -1.213, "energy_above_hull_meV_per_atom": 3, "cohesive_energy_eV_per_atom": 4.12, "band_gap_eV": 0.08, "gap_is_direct": false, "least_direct_gap_eV": 0.16, "density_g_per_cm3": 4.25, "volume_Å3_per_atom": 22.19, "magnetic_order": "none", "dimensions_of_bonding": 3, "is_polar": false, "nearest_neighbours_Å": {"Cu–Se": 2.38, "Ti–S": 2.49, "K–S": 3.17}, "neighbours": {"K": "2 S at 3.17 Å, 6 Se at 3.31 to 3.81 Å and 2 K at 3.72 Å", "Cu": "4 Se (1 at 2.38, 2 at 2.43 and 1 at 2.52 Å), 2 Cu at 2.64 Å and 2 Ti at 3.00 Å [CuSe₄ tetrahedron, angles 100 to 116°]", "Ti": "3 S (2 at 2.49 and 1 at 2.50 Å), 3 Se (1 at 2.52 and 2 at 2.59 Å) and 2 Cu at 3.00 Å [TiS₃Se₃ octahedron, angles 82 to 101°]", "Se1": "1 Cu at 2.38 Å, 2 Ti at 2.59 Å and 3 K (2 at 3.31 and 1 at 3.50 Å)", "Se2": "3 Cu (2 at 2.43 and 1 at 2.52 Å), 1 Ti at 2.52 Å and 3 K (2 at 3.36 and 1 at 3.81 Å)", "S": "3 Ti (2 at 2.49 and 1 at 2.50 Å) and 2 K at 3.17 Å"}, "shortest_distances_of_other_pairs_Å": {"Ti–Ti": 3.72, "K–Cu": 3.91}, "lowest_mixture_of_other_formulas": [{"formula": "K2Cu2TiSe4", "space_group": "P4_2/mcm", "share_of_atoms": 0.643, "formation_energy_eV_per_atom": -1.116, "structure_is_from": "our own calculations"}, {"formula": "CuTi2S4", "space_group": "Fd-3m", "share_of_atoms": 0.167, "formation_energy_eV_per_atom": -1.359, "structure_is_from": "the Materials Project"}, {"formula": "KTi3S6", "space_group": "R-3", "share_of_atoms": 0.119, "formation_energy_eV_per_atom": -1.623, "structure_is_by_analogy": true}, {"formula": "KTiSe4", "space_group": "P2_1/c", "share_of_atoms": 0.071, "formation_energy_eV_per_atom": -1.088, "structure_is_by_analogy": true}], "energy_above_that_mixture_meV_per_atom": 3}, "notes_on_the_results": {"notes": ["With a gap as narrow as this crystal's, r²SCAN can put the wrong valley lowest, as it does in Ge.", "Through its 4 Se, Cu shares edges with 2 Cu and 2 Ti, and corners with 2 Cu (Cu–Se–Cu 100°) and 1 Ti. Through its 3 Se and 3 S, Ti shares edges with 2 Cu and 4 Ti, and a corner with 1 Cu. That count leaves out K.", "The formation energy is relative to bcc K, fcc Cu, ω-Ti (lower in r²SCAN than its usual form), trigonal Se and orthorhombic S₈.", "No lower state came from starting with parallel spins.", "The band gap is indirect, from Γ to the zone-boundary point k = (0, 0, 0.5). The least direct gap lies at a point near k = (0.08, 0, −0.14). Here k is in the reciprocal axes of the conventional cell."]}, "run_times": {"relaxation_and_ground_state": ["The learned potential PET-MAD, first guess at the structure, which DFT may not use (12 atoms): 12 s on 4 vCPUs (AMD EPYC).", "r²SCAN single point, 2 runs (12 atoms): 23 s (36 k-points, spin-polarised) and 25 s (120 k-points, light settings) on 4 vCPUs (Intel Xeon).", "r²SCAN single point, 3 runs (12 atoms): from 13 s (120 k-points, spin-polarised, light settings) to 18 s (320 k-points) on 16 vCPUs (Intel Xeon), summing to 44 s.", "r²SCAN relaxation (12 atoms, 144 k-points, 5 steps): 12 s on 16 vCPUs (AMD EPYC).", "r²SCAN single point with band energies, 4 runs (12 atoms, 168 k-points): from 12 s (bands at 11 k-points) to 18 s (bands at 22 k-points) on 16 vCPUs (Intel Xeon), summing to 62 s.", "Together these used 35 vCPU-minutes."]}}